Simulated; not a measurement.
{"formula": "Ba2RhZn3Sn4", "space_group": "P-4m2", "property": "plasma frequency and Fermi velocity", "method": {"name": "r²SCAN", "program": "The DFT code and BoltzTraP2 26.3.1", "known_error": "In our tests on 28 metals, its plasma frequencies missed the measured ones by 13% in the median and were mostly too high, most of all in the magnets Fe and FeSn, at 1.7 and 2.6 times the measured."}, "notes": ["BoltzTraP2 interpolated the bands from 1350 irreducible k-points. The sums over the Fermi surface are at 300 K, without spin–orbit coupling. The plasma frequency is Drude's, unscreened. All electrons are taken to have one mean free path λ, which isn't calculated. Correlations that make electrons heavier are left out."], "values": {"plasma_frequency_eV": 4.33, "rms_fermi_velocity_1e5_m_per_s": 5.84, "resistivity_times_mean_free_path_1e-16_ohm_m2": 17.6, "lowest_plasma_frequency_eV": 2.42, "highest_plasma_frequency_eV": 5.02, "resistivity_times_mean_free_path_along_best_axis_1e-16_ohm_m2": 13.4, "resistivity_times_mean_free_path_along_worst_axis_1e-16_ohm_m2": 46.2}, "structure": {"cell": {"a": 4.771, "c": 11.035}, "sites": [["Ba", "2g", 0, 0.5, 0.2397], ["Rh", "1a", 0, 0, 0], ["Zn", "1b", 0.5, 0.5, 0], ["Zn", "2g", 0, 0.5, 0.6376], ["Sn", "1c", 0.5, 0.5, 0.5], ["Sn", "1d", 0, 0, 0.5], ["Sn", "2g", 0, 0.5, 0.8859]], "relaxed_in": "r²SCAN", "starting_structure": "a calculated one from the Alexandria database"}, "ground_state": {"method": "r²SCAN", "program": "dft", "energy_above_hull_meV_per_atom": 109, "magnetic_order": "none"}, "notes_on_the_results": {"notes": ["The plasma frequency is 5.02 eV in the ab plane and 2.42 along c, with a root mean square of 4.33. On their own k-mesh, these sums have 0.53 states per eV and atom at the Fermi level.", "The resistivity times λ is 13.4 × 10⁻¹⁶ Ω m² in the ab plane and 46.2 along c, with a harmonic mean of 17.6."]}, "run_times": {"this_property": ["r²SCAN single point with band energies (10 atoms, 192 k-points, bands at 40 k-points): 23 s on 4 vCPUs (AMD EPYC).", "r²SCAN single point with band energies, 8 runs (10 atoms, 192 k-points): from 20 s (bands at 216 k-points) to 50 s (bands at 320 k-points) on 16 vCPUs, summing to 3.6 min.", "BoltzTraP2, band interpolation and Boltzmann transport, 5 runs (10 atoms): from 3 s (5 bands, 40 irreducible k-points) to 17 s (6 bands, 1,350 irreducible k-points) on 4 vCPUs (AMD EPYC), summing to 36 s.", "Together these used 62 vCPU-minutes."]}}